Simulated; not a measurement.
{"formula": "GaNb4Se8", "space_group": "F-43m", "property": "phonon spectrum", "method": {"name": "harmonic phonons by finite displacements in r²SCAN", "program": "Our DFT code for the forces and phonopy 4.13 for the interpolation, with our own scripts for the force constants and sums", "known_error": "In our tests of r²SCAN, 11 of 136 crystals with a measured structure had an imaginary mode, and in 7 crystals whose lowest mode was at 20i to 73i cm⁻¹, VASP's lay within 9 cm⁻¹ of it."}, "notes": ["The force constants are from frozen waves at 3 distinct wavevectors, on a superlattice that is at least 14 Å across.", "The electrons are smeared by 0.15 eV, which weakens any anomaly that comes from the Fermi surface.", "The zone's boundary is listed only where a wave doubles the cell.", "The k-points can move a metal's low modes far: in our tests a denser mesh raised one by half in one metal, and made a large imaginary one real in another.", "The spectrum is that of this magnetic state, and weak moments that the real metal lacks could hide an instability.", "The dispersion's lines are in the reciprocal axes of the conventional cell, and run from Γ up to the wave that doubles the primitive cell. A point with * is interpolated, which is least sure for the lowest branches, and can make a real mode imaginary.", "A negative frequency is an imaginary one."], "caution": "Some of these results are doubtful; see the notes after them.", "structure": {"cell": {"a": 10.492}, "sites": [["Ga", "4a", 0, 0, 0], ["Nb", "16e", 0.3973, 0.3973, 0.3973], ["Se", "16e", 0.134, 0.134, 0.134], ["Se", "16e", 0.6343, 0.6343, 0.6343]], "relaxed_in": "r²SCAN", "starting_structure": "a measured one from the Crystallography Open Database"}, "values": {"has_imaginary_modes": true, "most_imaginary_frequency_cm-1": -200, "most_imaginary_at": "Γ", "highest_frequency_cm-1": 296, "optical_frequencies_at_gamma_cm-1": [-200, -200, -200, -13, -13, 89, 89, 89, 113, 113, 113, 140, 140, 140, 152, 152, 174, 174, 174, 205, 213, 213, 215, 215, 215, 220, 220, 220, 226, 231, 231, 231, 287, 293, 293, 293], "frequencies_at_zone_boundary_cm-1": {"X": [-180, -180, -130, -111, -40, 65, 65, 83, 83, 89, 93, 118, 118, 127, 143, 145, 147, 147, 148, 161, 165, 165, 187, 203, 203, 215, 215, 217, 218, 222, 222, 224, 228, 228, 247, 276, 288, 288, 290], "L": [-174, -174, -158, -98, -98, 54, 54, 78, 78, 83, 101, 119, 120, 120, 144, 148, 148, 150, 154, 154, 165, 165, 192, 200, 206, 206, 216, 216, 217, 224, 224, 226, 228, 228, 243, 276, 286, 286, 296]}, "dispersion_cm-1": {"(ζ, 0, 0)": {"ζ = 0": [-200, -200, -200, -13, -13, 0, 0, 0, 89, 89, 89, 113, 113, 113, 140, 140, 140, 152, 152, 174, 174, 174, 205, 213, 213, 215, 215, 215, 220, 220, 220, 226, 231, 231, 231, 287, 293, 293, 293], "ζ = 1/2*": [-189, -189, -166, -88, -51, 39, 39, 68, 86, 86, 95, 115, 116, 116, 142, 145, 145, 151, 156, 165, 168, 168, 194, 206, 209, 214, 215, 215, 220, 221, 221, 225, 229, 229, 241, 280, 290, 290, 292], "ζ = 1": [-180, -180, -130, -111, -40, 65, 65, 83, 83, 89, 93, 118, 118, 127, 143, 145, 147, 147, 148, 161, 165, 165, 187, 203, 203, 215, 215, 217, 218, 222, 222, 224, 228, 228, 247, 276, 288, 288, 290]}, "(ζ, ζ, 0)": {"ζ = 0": [-200, -200, -200, -13, -13, 0, 0, 0, 89, 89, 89, 113, 113, 113, 140, 140, 140, 152, 152, 174, 174, 174, 205, 213, 213, 215, 215, 215, 220, 220, 220, 226, 231, 231, 231, 287, 293, 293, 293], "ζ = 1/2*": [-174, -174, -165, -93, -88, 49, 60, 81, 84, 88, 89, 115, 115, 124, 144, 147, 149, 152, 157, 157, 163, 166, 192, 202, 206, 207, 216, 216, 216, 222, 225, 225, 229, 229, 243, 277, 286, 288, 294], "ζ = 1": [-180, -180, -130, -111, -40, 65, 65, 83, 83, 89, 93, 118, 118, 127, 143, 145, 147, 147, 148, 161, 165, 165, 187, 203, 203, 215, 215, 217, 218, 222, 222, 224, 228, 228, 247, 276, 288, 288, 290]}, "(ζ, ζ, ζ)": {"ζ = 0": [-200, -200, -200, -13, -13, 0, 0, 0, 89, 89, 89, 113, 113, 113, 140, 140, 140, 152, 152, 174, 174, 174, 205, 213, 213, 215, 215, 215, 220, 220, 220, 226, 231, 231, 231, 287, 293, 293, 293], "ζ = 1/4*": [-187, -187, -181, -72, -72, 34, 34, 63, 86, 89, 89, 115, 115, 119, 142, 143, 143, 153, 153, 165, 170, 170, 196, 209, 209, 210, 215, 215, 219, 222, 222, 225, 230, 230, 238, 281, 289, 289, 294], "ζ = 1/2": [-174, -174, -158, -98, -98, 54, 54, 78, 78, 83, 101, 119, 120, 120, 144, 148, 148, 150, 154, 154, 165, 165, 192, 200, 206, 206, 216, 216, 217, 224, 224, 226, 228, 228, 243, 276, 286, 286, 296]}}, "density_of_states": {"bin_width_cm-1": 20, "percent_of_modes": [0, 1, 2, 3, 9, 5, 2, 15, 6, 3, 15, 13, 2, 2, 8], "percent_imaginary": 12.8}, "mean_frequency_cm-1": null, "zero_point_energy_meV_per_atom": null, "vibrational_entropy_J_per_K_mol_atoms": null, "isochoric_heat_capacity_J_per_K_mol_atoms": null}, "ground_state": {"method": "r²SCAN", "program": "our DFT code", "energy_above_hull_meV_per_atom": 10, "magnetic_order": "ferromagnetic", "kind_of_order_is_decided_in_this_method": false}, "notes_on_the_results": {"notes": ["The imaginary modes weren't calculated again with more k-points, although too few can make one where the bands are steep.", "There are imaginary modes at 3 of the 3 wavevectors that were calculated. The lowest calculated mode is 200i cm⁻¹ at Γ. It has 69% of its kinetic energy on Nb and 30% on Se. Nb moves furthest. So in r²SCAN the crystal would distort at 0 K, but that functional can invent such a mode in a magnetic metal. In our test it gave a stable ferromagnet (hcp Co) a mode of about 250i cm⁻¹ in two codes, where PBEsol has a real one at 266 cm⁻¹. But 13% of the modes in its spectrum are imaginary, against 1% in that test.", "The sums over the modes don't count as values, since they need every mode to be real. With every imaginary mode, which is 12.8% of all, taken as a real one of the same size, the sums over the zone give a mean frequency of 172 cm⁻¹, a zero-point energy of 31.9 meV per atom, and at 298 K an entropy of 32.7 and a heat capacity of 23.4 J/(K·mol of atoms). The lowest gap in the spectrum runs from 101 to 109 cm⁻¹.", "The forces are those of its calculated ferromagnetic order at 0 K.", "The remaining notes are on the crystal's structure and ground state.", "The magnetic order is undecided, since the lowest states are too close to rank with confidence. DFT often gives a metal weak moments that the real one lacks, so this one's may not be real."]}, "run_times": {"this_property": ["Our DFT code, r²SCAN single point, 24 runs (spin-polarised): from 26 s (13 atoms, 8×8×8 k-mesh) to 14 min (26 atoms, 256 k-points) on 16 vCPUs (AMD EPYC), summing to 3.1 h.", "phonopy, phonon spectrum and thermal properties from given force constants (13 atoms): 2 s on 4 vCPUs (AMD EPYC).", "phonopy, phonon density of states from given force constants (13 atoms): 2 s on 4 vCPUs (AMD EPYC).", "phonopy, phonon dispersion from given force constants (13 atoms): 2 s on 4 vCPUs (AMD EPYC).", "Together these used 50 vCPU-hours."]}}